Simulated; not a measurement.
{"formula": "KHfS2F", "space_group": "P2_1/m", "property": "point defect", "of": {"defect": "K on Hf's site"}, "method": {"name": "r²SCAN supercell at one k-point, searched from several starting structures in PBEsol, corrected for its size, and set against HSE06's band edges", "program": "VASP 6.6.1, with our DFT code for the band edges and the permittivity, and pydefect 0.10.1 for the correction"}, "notes": ["Charges from +1 to −3 were calculated, in a supercell of 50 atoms whose images lie 10.3 Å apart. There, at one mean-value k-point, away from Γ, VASP relaxed 15 defect structures with PBEsol, and then, with r²SCAN, the best at each charge that the defect held. A relaxation stops, often at its first step in the second functional, once it is predicted to gain under 4 meV more in the first or 8 meV in the second, and that gain is counted. One that runs out of steps may have up to 50 meV left. The size correction (after Kumagai and Oba) uses a static permittivity of 6 to 27 by axis.", "This K has no valence electron left to give once the defect's charge is −3, so at −1 the further holes are on the host's atoms. Only the nearest neighbours are listed, so longer bonds may be left out.", "The remaining notes are on the crystal's structure and ground state.", "The gap in r²SCAN is typically 20 to 30% too narrow, by our tests."], "caution": "Some of these results are doubtful; see the notes after them.", "values": {"stable_charges": null, "transition_levels": null, "formation_energy_with_fermi_level_at_valence_band_top_eV": null, "formation_energy_with_fermi_level_in_mid_gap_eV": null}, "structure": {"cell": {"a": 7.565, "b": 3.702, "c": 8.61, "beta": 107.87}, "sites": [["K", "2e", 0.203, 0.25, 0.3039], ["Hf", "2e", 0.3259, 0.25, 0.8231], ["S", "2e", 0.657, 0.25, 0.3662], ["S", "2e", 0.6822, 0.25, 0.9657], ["F", "2e", 0.0506, 0.25, 0.7591]], "relaxed_in": "r²SCAN", "starting_structure": "a guess, made by putting other elements into another crystal's structure, and relaxing or resizing it with learned potentials"}, "ground_state": {"method": "r²SCAN", "program": "our DFT code", "energy_above_hull_meV_per_atom": 0, "magnetic_order": "none"}, "notes_on_the_results": {"notes": ["The band edges are HSE06's, by our DFT code, 2.7 eV apart. Aligned by the mean electrostatic potential, HSE06's valence-band top lies 0.34 eV below r²SCAN's, and its conduction-band bottom 0.20 eV above r²SCAN's, whose gap is 2.21 eV with the supercell's settings. These values leave out spin–orbit coupling, which hardly changes the ground state's gap. Unless it is said below, a deep level stays put while those edges move, so its depth changes by that edge's shift.", "The defect's levels aren't settled, since at a charge of +1 and 0 the whole cell rearranged. Started from the same rearrangement, the perfect supercell gains nothing that matters in PBEsol, so the rearrangement is the defect's own, and reaches too far for this cell.", "The study goes on without counting those runs of the defect, so none of the numbers below is settled. That leaves no calculated state at a charge of +1 and 0, though one there may be stable. It may lie far lower, so any formation energy below may be far too high, and any charge beyond those that were calculated is a guess. As the Fermi level rises through the gap, the defect's charge goes from 0 to −1, then −3. (0/−1) isn't settled: at a charge of 0, a state that holds its hole may be missing. (−1/−3) lies 1.77 eV above the valence-band top and 0.98 eV below the conduction-band bottom. It takes more than one electron at once (negative U), and there the charge −2 lies 0.19 eV higher. It isn't known whether the defect can turn positive.", "At a charge of −3, it has 1 F at 2.38 Å and 5 S at 2.90 to 3.19 Å, where Hf had 1 F at 1.98 Å and 5 S at 2.50 to 2.61 Å, and lies 0.4 Å off the site, and one F atom has moved 0.7 Å away from the defect's site. At a charge of −1, it has 1 F at 2.44 Å and 4 S at 2.87 to 3.04 Å, where Hf had 1 F at 1.98 Å and 5 S at 2.50 to 2.61 Å (of which 1 S is now 4.03 Å away), and lies 0.3 Å off the site, and one F atom has moved 2.3 Å off its site, and two S have formed a bond of 2.08 Å.", "Formation energy, not settled: 3.63 eV with the Fermi level in mid-gap (4.94 eV or less at the valence-band top and 0.30 eV at the conduction-band bottom), under the conditions of growth that favour the defect most, with chemical potentials, counted from the elements at 0 K, of −2.48 eV for K and −5.59 eV for Hf, in equilibrium with elemental S, solid K₂HfS₂F₂ from our own calculations and solid K₂HfS₄ (structure by analogy). Under the conditions that favour it least, it costs 3.50 eV more.", "At a charge of −3 the defect can capture a hole from the valence-band top, which frees 1.58 eV. Its luminescence isn't settled, since its levels aren't, so these numbers are only for information. The atoms then rearrange, by 13.8 amu^½ Å in mass-weighted distance, and give 0.68 eV to phonons, so the emission peaks at 0.90 eV. Of that relaxation, 0.40 eV is the correction for the cell's size, mostly for the ions' polarisation beyond it. The motion and its forces are only those within the cell. An atom moves by 1.5 Å or more, so that distance is too long if a like site lies nearer. By the forces that set off that motion, the phonons' mean energy is 18 meV, and so the Huang–Rhys factor is 37. That makes the band 0.26 eV wide at half its height in the cold, and 0.45 eV at 300 K. The two states' parabolas cross 0.30 eV up, which is the classical barrier to capture without light. Any error in HSE06's gap passes into these energies. This capture is at the level (−2/−3), 1.58 eV above the valence-band top and 1.17 eV below the conduction-band bottom. That isn't among the levels above, since the state at a charge of −2 misses being stable by 0.19 eV where it comes nearest. In that state, with one unpaired electron and 58% of the atoms' spin on one S, it has 1 F at 2.47 Å and 5 S at 2.86 to 3.29 Å, where Hf had 1 F at 1.98 Å and 5 S at 2.50 to 2.61 Å, and lies 0.4 Å off the site, and one F atom has moved 2.2 Å off its site.", "At a charge of +1 and 0 at least one starting structure didn't settle, or rearranged the whole cell, and is left out.", "These further numbers aren't settled. States at a charge of +1 and 0 aren't counted, since the whole cell rearranged. If they are counted, then by r²SCAN's own states, at +1, 0, −1, −2 and −3, (+1/0) lies 1.00 eV above the valence-band top, and (0/−1) lies 1.06 eV above the valence-band top."], "on_the_method": {"known_error": "This sort of defect wasn't checked systematically, but donors' levels deeper than 0.1 eV were 0.4 eV from measured ones on average, and anion vacancies' 0.6 eV; formation energies were 0.5 eV off for Schottky and Frenkel pairs, nearly all in halides, and a like calculation of neutral oxygen vacancies was 0.8 eV off."}}, "run_times": {"this_property": ["Our DFT code, r²SCAN single point (10 atoms, 36 k-points): 15 s on 4 vCPUs (Intel Xeon).", "Our DFT code, HSE06 single point with band energies (10 atoms, 48 k-points, bands at 2 k-points): 1.9 min on 16 vCPUs (Intel Xeon).", "Our DFT code, r²SCAN single point with band energies (10 atoms, 80 k-points, bands at 4 k-points): 20 s on 4 vCPUs (Intel Xeon).", "Our DFT code, r²SCAN DFPT Γ-point phonons, permittivity and Born charges with their ground state (10 atoms, 72 k-points, further k-points of its own for the field's response): 42 s on 16 vCPUs (AMD EPYC).", "pydefect, finite-size charge corrections, 19 runs: 2 to 3 s each on 4 vCPUs (Intel Xeon), summing to 39 s.", "Its runs, timed or not, include those on the perfect crystal, and any on an element, but not those behind its hull of competing phases."]}}